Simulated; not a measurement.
{"formula": "Ti6VIn", "space_group": "R-3m", "property": "Bader charges", "method": {"name": "r²SCAN, with Bader's analysis of the density", "program": "our DFT code", "known_error": "In our tests on over 100 crystals, our DFT code's and VASP's mean charges of an element differed by 0.01 e in the median, and by about 0.3 e at most, in perchlorates, where our DFT code's match a calculation with all the electrons."}, "notes": ["Sites are numbered by element in the order of the structure's list, and are given only where an element's atoms differ by 0.05 e or more.", "A Bader charge is not an oxidation state: in a salt it's usually smaller, and in an alloy it also counts how the atoms share the space.", "Our own script averages the atoms' charges, and gives any maximum of the density on a bond between two like atoms of a non-metal or metalloid to those atoms.", "Electrons between the atoms, as in an electride, count as an atom's unless the density has a maximum there.", "The remaining notes are on the crystal's structure and ground state.", "r²SCAN can give a metal moments that are too large, or that the real one lacks, and can choose the wrong order."], "values": {"mean_charges_e": {"Ti": 0.46, "V": -1.05, "In": -1.68}, "charges_of_unlike_sites_e": {"Ti1": 0.52, "Ti2": 0.28, "Ti3": 0.57}, "mean_basin_volumes_Å3": {"Ti": 15.5, "V": 21.4, "In": 28.1}}, "structure": {"cell": {"a": 4.657, "c": 22.725}, "sites": [["Ti", "6c", 0, 0, 0.1193], ["Ti", "6c", 0, 0, 0.2485], ["Ti", "6c", 0, 0, 0.3692], ["V", "3a", 0, 0, 0], ["In", "3b", 0, 0, 0.5]], "relaxed_in": "r²SCAN", "starting_structure": "a calculated one from the Alexandria database"}, "ground_state": {"method": "r²SCAN", "program": "our DFT code", "energy_above_hull_meV_per_atom": 0, "magnetic_order": "ferrimagnetic"}, "run_times": {"this_property": ["Our DFT code, r²SCAN single point with Bader charges (8 atoms, 784 k-points, spin-polarised): 32 s on 16 vCPUs (Intel Xeon)."]}}